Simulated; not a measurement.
{"formula": "K3YV2O8", "space_group": "P-3m1", "property": "Seebeck coefficient against doping and temperature", "of": {"carriers": "holes"}, "method": {"name": "Boltzmann equation at a constant relaxation time, on r²SCAN's bands with spin–orbit coupling", "program": "The DFT code and BoltzTraP2 26.3.1", "known_error": "In our only tests with gaps over 1 eV in r²SCAN, on three oxides and TiCoSb, whose gaps reach 2.2 eV, it fell short of all 14 measured coefficients, typically by a third."}, "notes": ["BoltzTraP2 interpolated the bands from 92 k-points that symmetry leaves distinct, and misses further points near the edges by about 2 meV.", "Each mass is that of one parabolic band with as many holes and the same conductivity or Seebeck coefficient.", "The values without an axis are for grains of all orientations side by side.", "While one sign of carrier conducts, the coefficient depends on how the relaxation time changes with energy, and not on its length. The second set of values has scattering in proportion to the density of states, which in doped crystals missed measurements by more, nearly always falling short, and sometimes had the wrong sign.", "Doping only moves the Fermi level in the static crystal's bands, which is crude at 10²¹ per cm³. Phonon drag and polarons are left out, and whether the crystal can be so doped or so heated isn't calculated.", "The remaining notes are on the crystal's structure and ground state.", "A real form can lie above another if it is made at high pressure or temperature. DFT can also misrank two forms, as r²SCAN puts rutile above anatase, and hcp Co above bcc.", "In a chromate or an alkali metal's vanadate, the gap in r²SCAN can be too wide, as four were by 15 to 23% in our tests."], "caution": "Some of these results are doubtful; see the notes after them.", "values": {"net_doping_per_cm3": [1e+18, 1e+19, 1e+20, 1e+21], "seebeck_coefficient_microvolt_per_K": {"300 K": [769, 570, 372, 176], "600 K": [823, 624, 426, 227], "900 K": [855, 656, 458, 259]}, "seebeck_coefficient_with_scattering_by_density_of_states_microvolt_per_K": {"300 K": [726, 528, 332, 146], "600 K": [799, 601, 403, 207], "900 K": [839, 641, 443, 246]}, "seebeck_coefficient_by_axis_microvolt_per_K": {"a": {"300 K": [773, 575, 377, 180], "600 K": [828, 629, 431, 232], "900 K": [860, 661, 463, 264]}, "c": {"300 K": [759, 560, 362, 166], "600 K": [810, 612, 414, 214], "900 K": [841, 642, 444, 245]}}, "conductivity_over_relaxation_time_1e18_per_ohm_m_s": {"300 K": [0.0083, 0.083, 0.83, 7.9], "600 K": [0.0062, 0.062, 0.61, 5.8], "900 K": [0.0048, 0.048, 0.47, 4.5]}, "conductivity_over_relaxation_time_by_axis_1e18_per_ohm_m_s": {"a": {"300 K": [0.0086, 0.086, 0.86, 8.3], "600 K": [0.0066, 0.066, 0.66, 6.3], "900 K": [0.0052, 0.052, 0.52, 5.0]}, "c": {"300 K": [0.0078, 0.078, 0.77, 7.1], "600 K": [0.0053, 0.053, 0.52, 4.9], "900 K": [0.0038, 0.038, 0.38, 3.6]}}, "fermi_level_below_the_valence_band_top_eV": {"300 K": [-0.17, -0.11, -0.05, 0.02], "600 K": [-0.4, -0.28, -0.16, -0.03], "900 K": [-0.64, -0.46, -0.28, -0.1]}, "conductivity_mass_in_electron_masses": {"300 K": [3.4, 3.4, 3.4, 3.6], "600 K": [4.6, 4.6, 4.6, 4.8], "900 K": [5.9, 5.9, 6.0, 6.2]}, "seebeck_mass_in_electron_masses": {"300 K": [8.4, 8.4, 8.4, 7.8], "600 K": [6.4, 6.4, 6.4, 6.1], "900 K": [5.5, 5.5, 5.4, 5.3]}, "highest_power_factor_over_relaxation_time_1e10_W_per_m_K2_s": {"300 K": 24, "600 K": 30, "900 K": 30}, "doping_at_that_power_factor_per_cm3": {"300 K": 1e+21, "600 K": 1e+21, "900 K": 1e+21}, "seebeck_coefficient_at_that_power_factor_microvolt_per_K": {"300 K": 179, "600 K": 227, "900 K": 259}, "gap_of_these_bands_eV": 3.79}, "structure": {"cell": {"a": 5.919, "c": 7.523}, "sites": [["K", "1a", 0, 0, 0], ["K", "2d", "1/3", "2/3", 0.3178], ["Y", "1b", 0, 0, 0.5], ["V", "2d", "1/3", "2/3", 0.7608], ["O", "2d", "1/3", "2/3", 0.9794], ["O", "6i", 0.1751, 0.8249, 0.679]], "relaxed_in": "r²SCAN", "starting_structure": "a measured one from the Crystallography Open Database"}, "ground_state": {"method": "r²SCAN", "program": "dft", "energy_above_hull_meV_per_atom": 6, "magnetic_order": "none"}, "notes_on_the_results": {"notes": ["The bands have a gap of 3.79 eV, against a gap of 3.80 eV without spin–orbit coupling.", "Within 0.3 eV of their top, the valence bands have maxima at M (3 valleys), at A (one valley, 0.07 eV lower), at Γ (one valley, 0.14 eV lower) and at Γ (one valley, shared by 2 bands, 0.20 eV lower). Valleys with a barrier of under 15 meV between them count as one.", "The highest power factor is sought among the dopings of 10¹⁷ to 10²¹ per cm³ that give the coefficient the carriers' own sign, and leave the Fermi level within 0.5 eV of the gap. At 600 and 900 K it is still rising at one of those limits.", "The remaining notes are on the crystal's structure and ground state.", "The crystal lies 6 meV per atom above another structure of this formula, one built by analogy with a form of K₃NdV₂O₈, in space group P2_1/m."]}, "run_times": {"this_property": ["r²SCAN+SOC single point with band energies, 2 runs (14 atoms, 48 k-points): 7 s (bands at 31 k-points) and 24 s (bands at 101 k-points) on 16 vCPUs (AMD EPYC).", "BoltzTraP2, band interpolation and Boltzmann transport (14 atoms, 13 bands, 92 irreducible k-points): 6 s on 4 vCPUs (AMD EPYC).", "BoltzTraP2, band interpolation and search for valleys (14 atoms, 13 bands, 92 irreducible k-points): 2 s on 4 vCPUs (AMD EPYC).", "Together these used 8.8 vCPU-minutes."]}}